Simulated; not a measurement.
{"material": "amorphous SiO₂/largely crystalline HfO₂ with an oxide layer of 50% La and 50% Lu, at 3.6×10¹⁴ cations/cm²", "family": "thinner and thicker dipole layers between amorphous silica and largely crystalline hafnia", "design": {"dopant": "Lu", "codopant": "La", "share": 50, "cations": 4}, "added_cations_1e14_per_cm2": {"La": 1.81, "Lu": 1.81}, "method": "Learned potentials made this structure. NEP89 quenched the two films, and PET-MAD relaxed them, and then, with every mass set to 25 u, melted the middle of the stack at 5000 K, held it at 3200 K for 4.5 ps, cooled it to 1400 K in 9 ps and then to 100 K, and relaxed it. r²SCAN at 500 eV (PAW, Γ point, dipole correction) then relaxed it for up to 12 steps, towards 0.12 eV/Å. Atoms tagged 0 stayed where the potentials put them, and those tagged 2 moved as one body. The undoped stacks' and crystalline oxides' values were calculated beforehand in the DFT code, with the same PAW files. A threshold shift is the vacuum step of a blank, which is the same stack with a layer of HfO₂, less this stack's. The blank's layer has as many cations as this one. What HSE06 adds to the blank is taken from a blank with eight. No cell was tested for whether bonds still join the silica to the hafnia.", "check_against_measurements": "At this dose the method failed its check. With La, Al and Y, mean shifts from the blank were 0.165 V off, where predicting no shift gives 0.166, though the three came out in the measured order. From the stack with no layer, which wasn't the check's zero, they were 0.05 V off. The measured values were interpolated or scaled from other doses, and the other elements and quantities are unchecked at this one. Measured with La alone, in other stacks: −55 mV for each 10¹⁴/cm² (Suarez-Segovia et al., IEEE Electron Device Letters), and −0.35 V from a cap of unknown dose (Sato et al., VLSI Symposium 2008). No measured shift was compared for Lu.", "limits": "There is no silicon channel, gate metal or fixed charge, and the layer was put at the interface by hand. The potentials have no explicit long-range electrostatics. PET-MAD's energies favour large dipoles more than r²SCAN's do, so it probably exaggerates differences between layers. The slab's free faces can set its gap. The melt's height is fixed by an assumed volume for each oxide, which the added thickness mostly repeats.", "note": "This is one small glass. Its step scatters from glass to glass by 0.6 to 1.2 V, depending on the layer, so only the mean of many is a prediction. A state's shares are as the DFT code divides it among the atoms, and another division would give other shares.", "zero_of_the_shifts": "The blank only adds HfO₂ to HfO₂, which should shift nothing, yet its vacuum step lies 0.21 ± 0.05 V from that of the stack with no layer, for an unknown cause. So the zero of these shifts is unsure by about that much, and those from the blank were mostly more negative than the measured ones.", "threshold_shift_of_all_cells_V": {"mean": -0.319, "standard_error": 0.07, "cells": 128, "mean_from_the_stack_with_no_layer": -0.106}, "r2SCAN": {"vacuum_step_hafnia_less_silica_eV": -2.338, "slab_gap_eV": 3.444, "highest_filled_state_shares": {"Si": 0.03, "O": 0.94, "Hf": 0.0, "La": 0.02, "Lu": 0.01}, "lowest_empty_state_shares": {"Si": 0.0, "O": 0.39, "Hf": 0.61, "La": 0.0, "Lu": 0.0}, "threshold_shift_V": 0.752, "largest_force_left_eV_per_angstrom": 0.639, "dopants": {"La": {"effective_coordination_number": 4.98, "oxygen_bond_angstrom": 2.408, "share_of_its_oxygens_on_Si": 0.67, "share_of_its_oxygens_on_Hf": 0.33}, "Lu": {"effective_coordination_number": 5.63, "oxygen_bond_angstrom": 2.233, "share_of_its_oxygens_on_Si": 0.75, "share_of_its_oxygens_on_Hf": 0.33}}, "Si_O_Si_bridges": 40, "oxygens_on_one_Si": 16, "O_O_bonds": 0}, "structure_from_the_learned_potentials": {"cell_angstrom": [10.5, 10.5, 28.0], "elements": "Si Si Si Si O Si O O O O O O O O Si O Si O O O O Si Si O Si O Si Si O Si O Si O O Si O O Si Si O Si O O O Si O Si O O O O O O O O Si O O O Si O O O O O O Si O O O Si O O O O Hf Hf Hf O O Hf O Hf O Hf O O Hf O O Hf Hf O O Hf Hf O O Hf Hf O O O O Hf O O Hf O Hf O O Hf O O O O O O O Hf O O O O Hf Hf O O O O O Hf Hf O O O O O O O O Hf Hf La O O La Lu O O O O Lu", "tags": "1011010101001010100110011001000000101001000111001101111100101101010111101222222221111221111221211111112211122121212122121112112122111222121222221111111111", "positions_angstrom": [[1.635, 0.802, 15.089], [0.029, 0.477, 6.282], [3.406, 0.564, 12.62], [1.55, 1.06, 10.018], [0.359, 4.674, 5.642], [2.119, 8.476, 15.525], [9.82, 3.483, 7.665], [4.065, 5.42, 15.125], [0.684, 6.24, 7.852], [10.074, 8.923, 12.104], [0.181, 1.954, 5.63], [3.672, 9.9, 7.934], [10.439, 7.367, 10.147], [10.15, 7.222, 5.653], [4.354, 3.97, 9.582], [7.643, 7.976, 5.731], [10.343, 6.028, 9.22], [6.54, 6.491, 7.529], [8.519, 3.264, 5.362], [5.492, 0.029, 9.721], [1.939, 7.37, 11.995], [5.299, 6.483, 8.541], [2.772, 0.63, 7.332], [0.714, 4.664, 15.225], [8.616, 9.533, 11.608], [7.267, 3.893, 7.584], [9.726, 9.904, 8.803], [1.497, 3.874, 10.773], [4.418, 3.445, 8.033], [9.18, 8.419, 6.158], [9.658, 9.838, 5.482], [4.358, 3.107, 6.463], [4.987, 6.878, 5.451], [2.139, 1.494, 8.56], [9.132, 1.366, 15.635], [1.559, 10.446, 6.49], [3.174, 9.477, 12.928], [0.732, 6.16, 6.222], [6.57, 6.749, 5.941], [5.374, 8.028, 8.969], [3.713, 6.039, 6.113], [9.44, 8.628, 7.777], [3.912, 6.239, 7.717], [4.97, 2.991, 10.651], [4.533, 9.366, 9.265], [4.41, 7.22, 12.802], [8.556, 4.02, 8.539], [9.779, 0.637, 7.726], [2.694, 0.806, 11.174], [10.354, 6.324, 12.735], [2.232, 6.563, 5.72], [0.826, 2.393, 10.549], [5.25, 5.367, 9.687], [8.161, 0.486, 12.219], [8.29, 3.116, 9.807], [0.301, 7.503, 11.726], [7.074, 5.351, 5.291], [8.817, 5.601, 8.862], [4.362, 8.216, 18.428], [9.993, 3.36, 6.053], [0.387, 4.89, 10.201], [6.543, 8.534, 15.219], [3.708, 4.437, 5.765], [0.602, 10.24, 9.701], [3.584, 1.677, 6.374], [8.454, 2.787, 16.045], [7.146, 3.866, 5.959], [2.781, 4.203, 9.842], [3.578, 8.73, 10.477], [8.594, 9.808, 9.967], [3.36, 8.192, 11.971], [5.812, 2.971, 5.729], [3.802, 8.632, 15.42], [0.656, 6.676, 22.656], [7.66, 6.676, 22.649], [4.159, 0.057, 21.179], [5.908, 2.722, 22.279], [7.659, 0.059, 21.18], [5.908, 4.192, 20.886], [9.411, 6.721, 20.694], [9.408, 2.722, 22.286], [8.078, 0.315, 14.962], [5.434, 6.839, 14.513], [5.604, 3.174, 17.414], [2.076, 7.233, 18.658], [5.91, 6.72, 20.694], [9.409, 4.193, 20.895], [4.149, 4.748, 17.07], [2.158, 8.708, 17.182], [7.046, 5.853, 14.301], [7.776, 9.335, 16.61], [7.659, 5.307, 21.176], [7.655, 3.87, 22.706], [9.173, 7.924, 16.518], [0.659, 5.309, 21.182], [7.526, 4.189, 17.301], [4.053, 0.671, 18.827], [0.337, 8.076, 18.841], [0.859, 4.513, 17.157], [2.165, 1.649, 18.471], [1.87, 4.121, 12.302], [2.512, 0.832, 16.569], [2.405, 1.473, 20.697], [2.408, 9.445, 20.895], [9.409, 1.444, 18.683], [1.29, 9.746, 14.953], [7.459, 8.604, 12.27], [0.657, 0.06, 21.182], [5.91, 1.47, 20.696], [5.917, 6.888, 18.662], [2.405, 6.724, 20.698], [2.583, 1.3, 13.883], [4.159, 5.308, 21.178], [7.603, 5.543, 19.021], [4.16, 6.674, 22.652], [7.472, 8.139, 18.338], [9.408, 9.444, 20.89], [4.159, 3.867, 22.705], [7.797, 2.785, 18.683], [5.909, 9.442, 20.889], [6.073, 1.492, 18.549], [7.656, 0.301, 19.084], [9.311, 5.287, 17.087], [0.658, 1.427, 22.657], [0.634, 5.586, 18.991], [9.293, 6.952, 18.426], [2.408, 2.721, 22.282], [0.685, 0.423, 19.088], [7.657, 9.118, 22.707], [0.655, 9.119, 22.707], [2.71, 3.393, 17.573], [1.414, 7.214, 14.934], [4.057, 9.701, 17.15], [2.407, 7.972, 22.283], [4.159, 9.116, 22.706], [0.659, 3.87, 22.709], [9.261, 0.382, 16.991], [7.659, 1.427, 22.656], [4.31, 5.529, 18.999], [4.158, 1.425, 22.651], [2.409, 4.194, 20.893], [9.408, 1.473, 20.7], [5.909, 7.97, 22.279], [9.408, 7.971, 22.28], [6.74, 1.686, 10.555], [6.036, 5.772, 16.948], [0.184, 1.572, 15.149], [9.282, 6.345, 14.677], [6.646, 10.119, 13.48], [5.005, 0.787, 12.764], [2.402, 5.917, 17.188], [5.934, 0.044, 17.089], [0.341, 2.736, 18.068], [2.046, 5.52, 13.747]]}, "structure_after_r2SCAN": {"cell_angstrom": [10.5, 10.5, 28.0], "elements": "Si Si Si Si O Si O O O O O O O O Si O Si O O O O Si Si O Si O Si Si O Si O Si O O Si O O Si Si O Si O O O Si O Si O O O O O O O O Si O O O Si O O O O O O Si O O O Si O O O O Hf Hf Hf O O Hf O Hf O Hf O O Hf O O Hf Hf O O Hf Hf O O Hf Hf O O O O Hf O O Hf O Hf O O Hf O O O O O O O Hf O O O O Hf Hf O O O O O Hf Hf O O O O O O O O Hf Hf La O O La Lu O O O O Lu", "tags": "1011010101001010100110011001000000101001000111001101111100101101010111101222222221111221111221211111112211122121212122121112112122111222121222221111111111", "positions_angstrom": [[0.237, 1.19, 14.682], [0.029, 0.477, 6.282], [2.502, 0.778, 12.671], [1.332, 1.266, 9.928], [0.359, 4.674, 5.642], [0.792, 8.888, 15.125], [9.82, 3.483, 7.665], [2.733, 5.865, 14.75], [0.684, 6.24, 7.852], [9.661, 9.093, 11.968], [0.181, 1.954, 5.63], [3.672, 9.9, 7.934], [10.194, 7.591, 9.95], [10.15, 7.222, 5.653], [4.394, 3.938, 9.606], [7.643, 7.976, 5.731], [10.298, 6.152, 9.176], [6.54, 6.491, 7.529], [8.519, 3.264, 5.362], [5.06, -0.292, 10.418], [1.381, 7.387, 11.972], [5.299, 6.483, 8.541], [2.772, 0.63, 7.332], [-0.622, 5.002, 14.885], [8.178, 9.575, 11.448], [7.267, 3.893, 7.584], [9.726, 9.904, 8.803], [1.408, 3.969, 10.757], [4.418, 3.445, 8.033], [9.18, 8.419, 6.158], [9.658, 9.838, 5.482], [4.358, 3.107, 6.463], [4.987, 6.878, 5.451], [2.139, 1.494, 8.56], [7.714, 1.877, 15.044], [1.559, 10.446, 6.49], [2.048, 9.705, 12.578], [0.732, 6.16, 6.222], [6.57, 6.749, 5.941], [5.2, 8.0, 9.1], [3.713, 6.039, 6.113], [9.44, 8.628, 7.777], [3.912, 6.239, 7.717], [5.181, 2.854, 10.475], [4.223, 9.256, 9.41], [3.933, 7.852, 12.61], [8.556, 4.02, 8.539], [9.779, 0.637, 7.726], [2.415, 1.199, 11.112], [9.572, 6.458, 12.358], [2.232, 6.563, 5.72], [0.569, 2.641, 10.258], [5.261, 5.346, 9.676], [7.467, 0.487, 11.813], [8.295, 3.135, 9.818], [-0.205, 7.651, 11.566], [7.074, 5.351, 5.291], [8.817, 5.601, 8.862], [2.886, 8.918, 18.116], [9.993, 3.36, 6.053], [0.529, 5.215, 10.222], [5.407, 8.865, 14.725], [3.708, 4.437, 5.765], [0.467, 10.366, 9.769], [3.584, 1.677, 6.374], [7.047, 3.331, 15.341], [7.146, 3.866, 5.959], [2.854, 4.119, 10.024], [2.919, 8.676, 10.236], [8.408, 9.836, 9.795], [2.643, 8.428, 11.806], [5.812, 2.971, 5.729], [2.469, 9.057, 15.118], [-0.848, 7.382, 22.215], [6.155, 7.382, 22.208], [2.655, 0.763, 20.737], [4.404, 3.428, 21.838], [6.154, 0.765, 20.739], [4.404, 4.898, 20.445], [7.907, 7.427, 20.252], [7.904, 3.427, 21.844], [6.755, 0.72, 14.382], [4.386, 7.088, 14.44], [4.157, 3.869, 16.895], [0.621, 7.86, 18.228], [4.406, 7.426, 20.252], [7.905, 4.899, 20.454], [2.689, 5.338, 16.739], [0.728, 9.255, 16.751], [5.965, 5.915, 14.569], [6.413, 9.912, 16.113], [6.155, 6.013, 20.735], [6.15, 4.575, 22.265], [7.828, 8.517, 16.087], [-0.845, 6.015, 20.74], [6.128, 4.864, 16.437], [2.605, 1.316, 18.401], [-1.122, 8.69, 18.424], [-0.584, 5.084, 16.804], [0.682, 2.214, 18.04], [1.519, 4.108, 12.339], [1.02, 1.337, 16.186], [0.901, 2.179, 20.255], [0.903, 10.151, 20.454], [7.906, 2.082, 18.212], [-0.065, 10.128, 14.515], [7.191, 8.504, 12.192], [-0.848, 0.765, 20.741], [4.406, 2.175, 20.255], [4.474, 7.607, 18.254], [0.901, 7.43, 20.257], [1.375, 1.557, 13.604], [2.654, 6.014, 20.736], [6.105, 6.226, 18.534], [2.656, 7.38, 22.21], [6.042, 8.819, 17.872], [7.904, 10.15, 20.449], [2.655, 4.573, 22.263], [6.384, 3.426, 17.923], [4.405, 10.148, 20.448], [4.633, 2.172, 18.031], [6.166, 0.996, 18.675], [7.926, 5.877, 16.644], [-0.846, 2.133, 22.216], [-0.858, 6.224, 18.596], [7.84, 7.56, 17.974], [0.904, 3.427, 21.841], [-0.826, 1.038, 18.672], [6.153, 9.824, 22.265], [-0.849, 9.825, 22.266], [1.277, 3.973, 17.259], [0.102, 7.598, 14.55], [2.634, 10.317, 16.731], [0.903, 8.678, 21.842], [2.655, 9.822, 22.264], [-0.845, 4.575, 22.268], [7.767, 1.032, 16.508], [6.155, 2.132, 22.214], [2.839, 6.211, 18.606], [2.654, 2.131, 22.21], [0.904, 4.9, 20.452], [7.904, 2.178, 20.258], [4.405, 8.676, 21.838], [7.903, 8.676, 21.838], [6.754, 1.536, 9.756], [4.43, 6.609, 16.513], [-1.202, 1.963, 14.587], [8.169, 7.025, 14.107], [5.601, 10.133, 12.733], [3.982, 0.872, 13.223], [0.943, 6.497, 16.796], [4.513, 0.627, 16.648], [-1.112, 3.305, 17.61], [0.86, 5.658, 13.517]]}, "run_times": ["melt and quench of 2 cells with the learned potential PET-MAD, 64 runs (154 atoms): 2,233 to 4,545 s each on 4 vCPUs (AMD EPYC, Intel Xeon).", "r²SCAN relaxation, 128 runs (154 atoms): 103 to 852 s each on 16 vCPUs (AMD EPYC, Intel Xeon).", "HSE06 single point, 4 runs (154 atoms): 422 to 694 s each on 16 vCPUs (AMD EPYC)."]}